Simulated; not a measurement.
{"formula": "K3ErSi2O7", "space_group": "P6_3/mcm", "property": "effective masses", "method": {"name": "r²SCAN without spin–orbit coupling or phonons, as the bare bands' conductivity masses, averaged over each edge's carriers at 300 K", "program": "Our DFT code and BoltzTraP2 26.3.1", "known_error": "We have no test with 4f electrons in the core, and in our tests against HSE06 with spin–orbit coupling, r²SCAN's mean masses were 8% off for the electrons of 12 semiconductors and 13% off for the holes of nine, which were mostly too light."}, "notes": ["A carrier's mass is the harmonic mean over directions.", "The distance to the next band is the least at one k-point, among the states within 0.1 eV of the edge.", "Real 4f levels, which are left out, can lie within the gap, and then take the place of a band edge.", "The remaining notes are on the crystal's structure and ground state.", "Er is calculated as trivalent, with its 4f electrons held in the core, so their moment and levels are left out. Its PAW file is pslibrary's, regenerated with an added f projector that was set by agreement with VASP.", "The gap in r²SCAN is usually too narrow, but the 4f levels that are left out, above all Pr's and Tb's, can really lie inside a wide gap, and make the real one narrower still."], "caution": "The crystal's structure or ground state is in some doubt; see the notes after the results.", "structure": {"cell": {"a": 9.802, "c": 14.283}, "sites": [["K", "2b", 0, 0, 0], ["K", "4c", "1/3", "2/3", 0.25], ["K", "12k", 0.332, 0, 0.0908], ["Er", "2a", 0, 0, 0.25], ["Er", "4d", "1/3", "2/3", 0], ["Si", "12k", 0.3421, 0, 0.6426], ["O", "6g", 0.5905, 0, 0.25], ["O", "12k", 0.1768, 0, 0.6484], ["O", "24l", 0.1561, 0.4781, 0.5911]], "relaxed_in": "r²SCAN", "starting_structure": "a measured one from the Crystallography Open Database"}, "values": {"electron_mass_mₑ": 0.58, "electron_masses_by_direction_mₑ": {"in the ab plane": 0.61, "along c": 0.51}, "electron_density_of_states_mass_mₑ": 0.57, "effective_density_of_conduction_states_at_300_K_per_cm3": 1.1e+19, "conduction_bottom_at": "Γ", "distance_to_the_next_conduction_band_eV": 0.55, "hole_mass_mₑ": 2.1, "hole_masses_by_direction_mₑ": {"in the ab plane": 1.6, "along c": 9.4}, "hole_density_of_states_mass_mₑ": 2.5, "effective_density_of_valence_states_at_300_K_per_cm3": 9.7e+19, "valence_top_at": "Γ", "distance_to_the_next_valence_band_eV": 0.0}, "ground_state": {"method": "r²SCAN", "program": "our DFT code", "energy_above_hull_meV_per_atom": 0, "magnetic_order_without_4f_moments": "none"}, "notes_on_the_results": {"notes": ["The remaining notes are on the crystal's structure and ground state.", "Learned potentials relaxed some other structures of this formula and put them higher, and DFT didn't calculate them, so one may still be lower."]}, "run_times": {"this_property": ["Our DFT code, r²SCAN single point with band energies, 6 runs (78 atoms, 18 k-points): from 26 s (bands at 10 k-points) to 5.4 min (bands at 320 k-points) on 16 vCPUs, summing to 14 min.", "BoltzTraP2, band interpolation and Boltzmann transport (78 atoms, 13 bands, 166 irreducible k-points): 9 s on 4 vCPUs (Intel Xeon).", "Together these used 3.8 vCPU-hours."]}}